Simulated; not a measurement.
{"film": "amorphous Ga–Zn oxide (Ga:Zn = 5:1)", "defect": "one added H", "method": "Plane-wave PAW DFT in VASP 6.6.1, with the potentials In_d, Ga_d_GW, Zn, O and H, at 450 eV, in a periodic amorphous cell of about 72 metal atoms, made self-consistent at the one k-point (¼, ¼, ¼). Each run begins with a rough one in PBEsol, which in a charged cell gives a BRMIX warning, as it starts from neutral atoms. Every run is a single point at a structure that r²SCAN relaxed in our DFT code, in a cell that a learned potential had quenched. A defect's structure is a minimum from a search about one site. It needn't be the lowest there, nor its charge the stable one. The cell has one defect for about 100 O, and a uniform background cancels any charge. Its O are matched to the perfect film's by the least movement, which also names any vacant site, and a distance from the defect is from the nearest of that site and its H. r²SCAN and LAK are meta-GGAs, and HSE06 is a screened hybrid. A quadrupole coupling, as NMR sees it, is C_Q = eQV_zz/h, where V_zz is the largest principal value in size of the electric field gradient at the nucleus, with the atoms at rest and no spin. η is that tensor's asymmetry, from 0 to 1, and near 1 the sign of C_Q means little. Q is 2.85783 for ²H, −25.58 for ¹⁷O, 772 for ¹¹⁵In, 107 for ⁷¹Ga and 122 for ⁶⁷Zn, in mb (Pyykkö, Mol. Phys. 116, 1328, 2018), the last good to 8%. The cores are frozen, so their polarisation is left out. The atoms described are any H, any hydroxyl's O, the nearest metal to any H on metal and, where electrons are trapped, the nearby metal or pair of metals whose spheres gain most s electrons in r²SCAN. Beside an H, those must also match the metals that hold the electrons in our DFT code. If that leaves no O or no metal, the most changed one is added, which is that within 4 Å whose 1s level the defect moves most, up or down. In, Ga and Zn count as bonded to O within 2.65, 2.35 and 2.5 Å, and to H within 2.45, 2.2 and 2.25, and H to O within 1.3.", "film's_making": "The film is modelled by 8 cubic, periodic and stoichiometric cells of 174 atoms, with no surface and no hydrogen of their own. A learned potential cooled each from a melt, at 10 K/ps from 1,900 to 700 K, at no pressure. r²SCAN relaxed the cells to zero pressure, though a cube keeps a shear stress of about 1 GPa, and aged them: it put a vacancy (neutral, and +2) or a proton at each O, or a hydride beside each metal atom, relaxed, undid that and relaxed again, and kept any form that was over 0.04 eV lower with no O–O or metal–metal bond. A wider search can still find lower ones. A sputtered or ALD film isn't made so, and its structure may differ.", "known_errors": "Against PySCF's r²SCAN with all electrons in 11 small molecules, the gradients at In, Ga and Zn were on average 10 to 12% too small with the usual potentials, and 2 to 4% with semicore ones, which free the next s and p shells. With either they were about 4% too small at O, and 3% too large at H. In four cells of amorphous InGaZnO₄, semicore potentials raised In's by 10%, Ga's by 9% and Zn's by 4%. No value here is corrected for that. In five defects' cells with the usual potentials, a cutoff of 600 eV or four k-points moved an element's in r²SCAN by under 1% on average. No larger cell was tried, and no second code has repeated a film.", "lab_check": "Against seven measured couplings of Zn, Ga and O in crystalline oxides and hydroxides, r²SCAN's median miss was 20%, which misses our bar of 15%, LAK's 20% and HSE06's 18%. r²SCAN's were 20 to 26% too small at three Ga, 43% at the one Zn, and up to 17% too large at three O. With semicore potentials, which we tried afterwards, its median miss was 18%. We found none at In or H, or in a film.", "series": "Quadrupole couplings: added H atoms in amorphous Ga–Zn oxide (Ga:Zn = 5:1)", "cell": {"name": "cell 4, site 130", "atoms_with_no_defect": "Ga60 Zn12 O102", "side_Å": 12.78, "film's_density_g/cm³": 5.2}, "charge": "+1", "hydrogen_is": "a hydroxyl", "atoms_within_4_Å_of_the_defect_or_described_below,_by_their_numbers_in_this_cell,_xyz_in_Å": "H 174: 0.00 0.00 0.00; O 90: -0.17 -0.95 0.06; O 76: -0.86 0.44 2.17; O 161: 0.53 1.68 -1.62; Ga 27: -1.98 -1.28 0.60; Ga 44: 1.37 -2.13 0.12; O 157: 1.28 2.07 1.14; O 86: 2.10 -1.23 -1.52; Ga 20: -0.45 2.21 1.83; O 121: -0.94 -0.41 -2.76; O 95: -1.66 2.47 0.51; Ga 52: 0.85 -0.83 -2.79; Ga 55: 0.39 -0.69 2.93; Ga 33: -1.12 1.42 -2.44; O 160: -3.03 -0.37 -0.56; O 130: 1.16 -2.13 2.10; Ga 8: 1.45 2.98 -0.47; O 74: 0.42 -3.53 -0.59; O 107: 3.58 0.13 0.46; Zn 63: 2.86 1.20 1.93; Zn 62: 3.32 0.60 -1.38; O 119: -2.72 -1.47 2.28; O 140: -2.52 -2.89 -0.20; O 145: 1.73 0.40 3.58", "about_this_form": ["A wider search in r²SCAN has since found a lower form at this site and charge."], "nuclei": [{"nucleus": "²H of atom 174", "is": "a hydroxyl's H", "neighbours_(and_how_many_O_each_metal_has)": "nearest O at 0.970 and 2.37 Å; its O has Ga at 1.91 Å (4 O), Ga at 1.94 Å (5 O)", "C_Q_MHz": {"r²SCAN": 0.281, "LAK": 0.281, "HSE06": 0.282}, "η": {"r²SCAN": 0.09, "LAK": 0.09, "HSE06": 0.09}}, {"nucleus": "¹⁷O of atom 90", "is": "a hydroxyl's O", "neighbours_(and_how_many_O_each_metal_has)": "Ga at 1.91 Å (4 O), Ga at 1.94 Å (5 O); H at 0.970 Å", "from_the_defect_Å": 0.97, "in_the_perfect_film": "Ga at 1.84 Å (4 O), Ga at 1.91 Å (5 O), Ga at 2.03 Å (5 O)", "moved_from_there_Å": 0.59, "in_the_perfect_film_in_r²SCAN": {"C_Q_MHz": 4.31, "η": 1.0}, "C_Q_MHz": {"r²SCAN": 8.1, "LAK": 7.97, "HSE06": 8.18}, "η": {"r²SCAN": 0.65, "LAK": 0.73, "HSE06": 0.63}}, {"nucleus": "⁷¹Ga of atom 55", "is": "the most changed metal within 4 Å", "neighbours": "O at 1.83, 1.83, 1.84 and 1.85 Å; nearest metal Ga at 2.79 Å", "from_the_defect_Å": 3.03, "in_the_perfect_film": "O at 1.87, 1.88, 1.91, 1.92 and 2.03 Å; nearest metal Ga at 2.81 Å", "moved_from_there_Å": 0.31, "in_the_perfect_film_in_r²SCAN": {"C_Q_MHz": -21.2, "η": 0.45}, "C_Q_MHz": {"r²SCAN": -15.2, "LAK": -15.1, "HSE06": -15.7}, "η": {"r²SCAN": 0.82, "LAK": 0.83, "HSE06": 0.81}}], "other_atoms_within_4_Å": {"columns": "the atom (and its neighbours), its distance from the defect in Å, C_Q in MHz in the perfect film in r²SCAN, the same here in r²SCAN, LAK and HSE06, and η here in r²SCAN", "rows": ["O 76 (Ga3) 2.37 4.61 3.35 3.15 3.47 0.39", "O 161 (Ga3) 2.39 -4.35 -3.76 -3.56 -3.86 0.65", "Ga 27 (4 O) 2.43 9.1 -12.9 -13.0 -13.4 0.40", "Ga 44 (5 O) 2.53 11.5 -12.6 -12.8 -13.0 0.31", "O 157 (Ga2Zn) 2.69 5.65 5.41 4.99 5.63 0.21", "O 86 (Ga2Zn2) 2.87 2.72 2.16 2.04 2.27 0.93", "Ga 20 (4 O) 2.90 13.5 -15.0 -15.0 -16.1 0.18", "O 121 (Ga3) 2.95 5.52 5.49 5.14 5.68 0.18", "O 95 (Ga2, was Ga3) 3.03 5.75 5.31 5.03 5.48 0.70", "Ga 52 (4 O) 3.03 25.5 -24.9 -25.0 -25.8 0.82", "Ga 33 (4 O, was 5 O) 3.04 -20.5 -23.6 -23.8 -24.7 0.57", "O 160 (Ga3) 3.11 5.41 4.76 4.40 4.94 0.80", "O 130 (Ga3) 3.20 5.20 5.98 5.53 6.22 0.10", "Ga 8 (5 O) 3.34 7.5 4.8 4.8 5.2 0.65", "O 74 (Ga2Zn) 3.60 4.68 4.78 4.37 5.00 0.53", "O 107 (GaZn2) 3.61 5.18 5.13 4.71 5.34 0.47", "Zn 63 (5 O) 3.65 -13.0 -11.1 -11.3 -11.3 0.78", "Zn 62 (4 O) 3.65 -20.2 -20.5 -20.8 -21.1 0.83", "O 119 (Ga2Zn) 3.84 5.19 5.65 5.27 5.81 0.40", "O 140 (Ga2Zn) 3.84 5.30 4.03 3.83 4.15 0.22", "O 145 (Ga2Zn2) 3.99 -2.32 -1.79 -1.70 -1.90 0.93"]}, "run_times": ["r²SCAN ground state, with core levels and field gradients, in VASP, 2 runs (174 to 175 atoms): 527 to 737 s each on 16 vCPUs (AMD EPYC, Intel Xeon).", "LAK ground state, with core levels and field gradients, in VASP (175 atoms): 684 s on 16 vCPUs (AMD EPYC).", "HSE06 ground state, with core levels and field gradients, in VASP (175 atoms): 4,132 s on 16 vCPUs (AMD EPYC)."]}